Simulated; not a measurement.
{"formula": "AgPt2Se4", "space_group": "P2/m", "property": "elastic stiffness", "method": {"name": "r²SCAN, from the stresses under strains of about 1% with the atoms relaxed, at 0 K", "program": "dft", "known_error": "In our tests of r²SCAN on semiconductors and insulators without moments, the bulk modulus was typically 6% from the measured one (167 crystals), and the shear modulus 4%, mostly too high (57). The strained cells have tetrahedra with Blöchl's correction."}, "notes": ["The constants are the independent ones, in Voigt's notation, with x along a and y in the plane of a and b.", "The first three moduli are a polycrystal's, as Hill's means of Reuss's and Voigt's bounds, and they give the sound speeds and the Debye temperature. The hydrostatic bulk modulus is a single crystal's, in the limit of zero pressure. The minimum conductivity is Cahill's estimate of what vibrations alone would carry in the same solid fully disordered, at high temperature, and isn't the crystal's.", "An elastically stable crystal can still have unstable vibrations.", "The values leave out spin–orbit coupling.", "The remaining notes are on the crystal's structure and ground state.", "r²SCAN puts Cu's and Ag's filled d levels too high, so such a compound's gap is typically 0.6 to 1.1 eV too narrow, and can close."], "values": {"bulk_modulus_GPa": 75.9, "shear_modulus_GPa": 25.2, "young_modulus_GPa": 68.1, "poisson_ratio": 0.35, "elastically_stable": true, "elastic_constants_GPa": {"C11": 119, "C12": 52.8, "C13": 54.9, "C22": 125, "C23": 54.3, "C33": 115, "C44": 23.0, "C55": 16.2, "C66": 27.8, "C15": -1.8, "C25": -2.3, "C35": 0.9, "C46": -7.0}, "density_g_per_cm3": 8.64, "hydrostatic_bulk_modulus_GPa": 75.8, "bulk_modulus_bounds_GPa": [75.8, 75.9], "shear_modulus_bounds_GPa": [23.8, 26.6], "universal_anisotropy_index": 0.57, "bulk_over_shear_modulus": 3.01, "young_moduli_along_x_y_z_GPa": [85.1, 91.8, 81.0], "linear_compressibilities_along_x_y_z_per_TPa": [4.49, 4.11, 4.59], "longitudinal_sound_speed_km_per_s": 3.56, "transverse_sound_speed_km_per_s": 1.71, "mean_sound_speed_km_per_s": 1.92, "debye_temperature_K": 203, "minimum_lattice_thermal_conductivity_W_per_m_K": 0.49}, "structure": {"cell": {"a": 6.568, "b": 7.5, "c": 7.164, "beta": 117.54}, "sites": [["Ag", "2m", 0.2319, 0, 0.4165], ["Pt", "1b", 0, 0.5, 0], ["Pt", "1h", 0.5, 0.5, 0.5], ["Pt", "2j", 0.5, 0.2556, 0], ["Se", "2m", 0.2475, 0, 0.7858], ["Se", "2n", 0.2268, 0.5, 0.7938], ["Se", "4o", 0.3003, 0.2781, 0.2257]], "relaxed_in": "r²SCAN", "starting_structure": "a calculated one, made by putting other elements into a structure from the Materials Project or the Crystallography Open Database and relaxing it with the learned potential PET-OMat"}, "ground_state": {"method": "r²SCAN", "program": "dft", "energy_above_hull_meV_per_atom": 21, "magnetic_order": "none"}, "run_times": {"this_property": ["r²SCAN relaxation in a fixed cell for the elastic constants, 8 runs (14 atoms, 720 k-points): from 47 s (4 steps) to 91 s (5 steps) on 16 vCPUs, summing to 8.4 min."]}}